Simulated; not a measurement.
{"title": "On MgF₂(110), one Mg atom takes 1 NH₂ in exchange for the surface's halide", "sort": "ligand exchange", "process": "A model of a step in thermal atomic layer etching. Materials and reagents are varied systematically, so this pair needn't be a known or workable etch.", "surface": "MgF₂(110). The reacting atom is one of the top Mg atoms, chosen for its low coordination. It starts with 5 F as neighbours, of which no F is terminal.", "notation": "Each energy is that of its equation's right side less the left, so it's negative where energy is released. What isn't in square brackets is a gas.", "series": [{"series": "On fluorides and fluorinated surfaces, a metal atom takes 1 NH₂ in exchange for the surface's halide", "what_changes": "the surface", "here": "MgF₂(110)"}, {"series": "On MgF₂(110), one Mg atom takes 1 of an anionic ligand in exchange for the surface's halide", "what_changes": "the ligand", "here": "NH₂"}, {"series": "On MgF₂(110), one Mg atom takes one NH₂ after another", "what_changes": "their number", "here": 1}], "method": {"slab": "The slab was cut from the crystal, at r²SCAN+rVV10's lattice, as a stoichiometric and nonpolar one whose ending the learned potential PET-MAD chose. Both its sides were relaxed in r²SCAN+rVV10 before its lowest atoms were held. For this record DFT relaxed all but the 40 held atoms of the slab's 144 (Mg₄₈F₉₆), in a periodic cell of 13.02 by 13.78 Å at 62° (1.58 nm²) that is 30 Å high.", "dft": "Plane-wave PAW DFT in our DFT code, with a cutoff of 570 eV (around which the plane waves fade out), the Γ point alone, Gaussian smearing of 0.02 eV and a dipole correction. Each gas is one molecule in a box, at the same cutoff. Structures were converged on r²SCAN+rVV10's own forces, to 0.03 eV/Å unless a doubt says otherwise, by our optimiser, in which a learned potential only chooses the next point. Each energy is then a single point with a search for lower electronic states, magnetic ones included. The values in HSE06-D3(BJ), rev-vdW-DF2, RPBE and ωB97M-V are such single points on r²SCAN+rVV10's structures, and not those methods' own minima or saddles. RPBE has no dispersion term, so can put a state that dispersion binds, as it does a large adsorbed molecule, far too high.", "search": "Each changed surface was searched with the potential PET-MAD-S 1.6, learned from r²SCAN without spin, with D3(BJ) added, in 144 to 528 relaxations from random starts, short hot dynamics, ligands placed anew and hops of anions. Only forms in which every ligand is whole and bonded to the reacting atom, and no other metal atom has moved by over 1.6 Å, were counted. Those counts include a deeper search, from new starts and with more moves of anions, for the surface without its Mg atom and 2 F. The vacancy was also searched without the limit on moves. Molecules' shapes and spins were searched with the learned potential OrbMol-v2. DFT relaxed the lowest one or few of each, and its own lowest is given. A lower form may exist.", "crystal": "The bulk crystal is MgF₂ in the space group P4_2/mnm, relaxed in r²SCAN+rVV10, with a 5×5×7 mesh of k-points."}, "known_errors": ["This sort missed our check against the temperatures at which chlorosilanes and TiCl₄ begin to etch fluoride powders, which tests only an order. Over 17 cases, the energy of an atom's whole removal from one flat face in r²SCAN+rVV10 put 28 of 38 like pairs (74%) in the measured order, where the mark was 75% and chance gives 50%. Those cases rest on seven slabs, and no other ligand or sort of surface was tested.", "A search with twice the effort and another seed led DFT to a form of one of the changed surfaces over 0.1 eV lower in 11 of 46 repeated cases (by up to 1.33 eV). Those repeats were made without any deeper search. On halides, slabs with 1.5 to 2.1 times the atoms changed 12 cases' energies by 0.076 eV on average (2.1% of their mean size), and by at most 0.22. VASP, on the same structures and where it found the same total moments, changed 26 cases' energies by 0.035 eV on average (1.3% of their mean size), and by at most 0.18. A finer k-mesh changed 24 cases' energies by 0.007 eV on average (0.2% of their mean size), and by at most 0.08.", "With two or more ligands on the atom, one search alone can miss a far lower form. ", "Molecules and crystals passed our check of the changes between like cases, against measured or tabulated enthalpies, which include the vibrations that these energies lack. r²SCAN+rVV10's mean errors, with their shares of the enthalpies' mean size, were 0.17 eV (5%) for 19 sublimations of halides, 0.10 eV (9%) for 13 gaseous dimers and adducts, 0.31 eV (33%) for 9 gas reactions that each exchange two to four F for Cl (half of it from InF₃ alone) and 0.33 eV (35%) for 4 reactions that form gaseous acetylacetonates. In the first two groups its values mostly lie above the enthalpies. On r²SCAN+rVV10's structures the four shares were 4, 8, 50 and 52% in HSE06-D3(BJ); 11, 10, 39 and 46% in rev-vdW-DF2; 43, 42, 41 and 53% in RPBE; 4, 5, 35 and 24% in ωB97M-V.", "Energies are electronic ones, extrapolated to no smearing, with no zero-point, thermal or entropy terms and no spin–orbit coupling. They hold for this slab and coverage, and the slab's size wasn't varied for this case.", "These are differences between minima. No barrier was calculated, nor any decomposition of the ligands, and each gas is the one written molecule, though some would condense or form larger ones."], "values": [{"quantity": "energy to take up the last ligand from its acid", "definition": "[the starting surface] + NH₃ → [the surface with 1 NH₂ on its Mg atom and 1 F fewer] + HF", "eV": {"r²SCAN+rVV10": 1.84, "HSE06-D3(BJ)": 1.77, "rev-vdW-DF2": 1.74, "RPBE": 1.87, "ωB97M-V": 1.76}, "agreement": "The 4 methods with dispersion agree on the sign, and span 0.10 eV, or 5% of r²SCAN+rVV10's value. RPBE, without dispersion, has the same sign as r²SCAN+rVV10."}, {"quantity": "energy for the atom to leave with its ligands", "definition": "[the surface with 1 NH₂ on its Mg atom and 1 F fewer] → [the surface without its Mg atom and 2 F] + MgF(NH₂)", "eV": {"r²SCAN+rVV10": 5.69, "HSE06-D3(BJ)": 5.44, "rev-vdW-DF2": 4.97, "RPBE": 3.79, "ωB97M-V": 5.47}, "agreement": "The 4 methods with dispersion agree on the sign, and span 0.72 eV, or 13% of r²SCAN+rVV10's value. RPBE, without dispersion, has the same sign as r²SCAN+rVV10."}, {"quantity": "energy for the atom to leave as its plain halide", "definition": "[the starting surface] → [the surface without its Mg atom and 2 F] + MgF₂", "eV": {"r²SCAN+rVV10": 6.21, "HSE06-D3(BJ)": 5.95, "rev-vdW-DF2": 5.42, "RPBE": 4.37, "ωB97M-V": 5.95}, "agreement": "The 4 methods with dispersion agree on the sign, and span 0.79 eV, or 13% of r²SCAN+rVV10's value. RPBE, without dispersion, has the same sign as r²SCAN+rVV10."}, {"quantity": "energy of the whole removal from this site", "definition": "[the starting surface] + NH₃ → [the surface without its Mg atom and 2 F] + MgF(NH₂) + HF", "eV": {"r²SCAN+rVV10": 7.53, "HSE06-D3(BJ)": 7.21, "rev-vdW-DF2": 6.71, "RPBE": 5.67, "ωB97M-V": 7.22}, "agreement": "The 4 methods with dispersion agree on the sign, and span 0.82 eV, or 11% of r²SCAN+rVV10's value. RPBE, without dispersion, has the same sign as r²SCAN+rVV10."}, {"quantity": "energy of the vacancy's healing", "definition": "[the surface without its Mg atom and 2 F] → [the surface without its Mg atom and 2 F, with its other metal atoms free to change sites]", "eV": {"HSE06-D3(BJ)": -0.99, "rev-vdW-DF2": -1.0, "RPBE": -0.99, "ωB97M-V": -1.03}}, {"quantity": "energy of the whole removal from the bulk crystal", "definition": "[one Mg atom's share of the bulk crystal] + NH₃ → MgF(NH₂) + HF", "eV": {"r²SCAN+rVV10": 5.69, "HSE06-D3(BJ)": 5.49, "rev-vdW-DF2": 5.11, "RPBE": 4.33, "ωB97M-V": 5.45}, "agreement": "The 4 methods with dispersion agree on the sign, and span 0.58 eV, or 10% of r²SCAN+rVV10's value. RPBE, without dispersion, has the same sign as r²SCAN+rVV10."}], "notes": ["In the search for the surface with 1 NH₂ on its Mg atom and 1 F fewer, the learned potential met a form 0.31 eV below its own lowest, in which a ligand was no longer bonded to the reacting atom, and which DFT didn't calculate. That form was passed over, so the state may be metastable.", "The energies of leaving and removal are to the vacancy at the atom's own site. Adding the energy of healing gives them once its neighbours have moved."], "states": {"about": "All of these are r²SCAN+rVV10's, unless a key names another method. An atom's number is its place in the cell, and a bonded neighbour is any atom within about 1.3 times the sum of the covalent radii. A slab's gap and edges are those of the whole thin slab at its k-points, surface states and underside included, so they aren't the material's own. Where a molecule has no bound empty level, its LUMO is a state of its box. The dipole is the whole cell's, and is positive where its positive end is on top. Numbers differ from state to state. Positions are those of the reacting atom, its ligands and their bonded neighbours, or of the atoms around a vacancy, with the vacuum along +z.", "each": [{"state": "the starting surface", "formula": "Mg₄₈F₉₆", "bonded_neighbours_Å": {"Mg47": "F111 1.91, F96 1.96, F128 1.96, F121 1.96, F118 1.96"}, "bonds_that_tie_it_to_the_surface_Å": {"Mg47": [1.91, 1.96, 1.96, 1.96, 1.96]}, "bader_charges_e": {"Mg47": 1.8}, "gap_eV": {"r²SCAN+rVV10": 6.8, "HSE06-D3(BJ)": 8.13}, "band_edges_from_the_vacuum_eV": {"r²SCAN+rVV10": {"highest_filled": -9.19, "lowest_empty": -2.39}, "HSE06-D3(BJ)": {"highest_filled": -10.33, "lowest_empty": -2.2}}, "dipole_e_Å": 0.01, "positions_Å": "Mg47 3.25 3.04 13.72; F96 2.03 4.55 13.90; F111 3.25 3.04 11.81; F118 4.48 1.52 13.90; F121 4.49 4.55 13.90; F128 2.03 1.52 13.91"}, {"state": "the surface with 1 NH₂ on its Mg atom and 1 F fewer", "formula": "Mg₄₈NH₂F₉₅", "other_starts_relaxed_by_dft_lie_higher_by_eV": [0.1, 0.1, 0.1], "bonded_neighbours_Å": {"Mg47": "F121 2.02, F118 2.02, F111 2.03, F96 2.08, F128 2.08, N144 2.23"}, "bonds_that_tie_it_to_the_surface_Å": {"Mg47": [2.02, 2.02, 2.03, 2.08, 2.08]}, "ligands'_bonds_to_metal_atoms_Å": ["NH₂: N144–Mg34 2.27, N144–Mg36 2.27, N144–Mg47 2.23"], "rise_from_its_starting_place_Å": 0.14, "bader_charges_e": {"Mg47": 1.79, "N144": -1.53, "sum over the ligands": -0.83}, "gap_eV": {"r²SCAN+rVV10": 5.07, "HSE06-D3(BJ)": 5.96}, "band_edges_from_the_vacuum_eV": {"r²SCAN+rVV10": {"highest_filled": -7.17, "lowest_empty": -2.11}, "HSE06-D3(BJ)": {"highest_filled": -7.88, "lowest_empty": -1.92}}, "dipole_e_Å": 0.31, "positions_Å": "Mg34 6.50 1.51 13.80; Mg36 6.50 4.56 13.80; Mg47 3.64 3.04 13.86; F96 2.18 4.51 14.06; F111 3.26 3.04 11.87; F118 4.58 1.30 13.44; F121 4.58 4.78 13.44; F128 2.18 1.56 14.06; N144 5.46 3.04 15.13; H145 5.54 3.82 15.79; H146 5.54 2.25 15.79"}, {"state": "NH₃", "formula": "NH₃", "bonded_neighbours_Å": {"H1": "N2 1.01"}, "bader_charges_e": {"H1": 0.35, "N2": -1.05}}, {"state": "HF", "formula": "HF", "bonded_neighbours_Å": {"H1": "F2 0.92"}, "bader_charges_e": {"H1": 0.72, "F2": -0.72}}, {"state": "the surface without its Mg atom and 2 F", "formula": "Mg₄₇F₉₄", "other_starts_relaxed_by_dft_lie_higher_by_eV": [0.09, 0.3], "bonded_neighbours_Å": {"F109": "Mg31 1.88, Mg29 1.89", "F94": "Mg47 1.87, Mg22 1.88", "F116": "Mg46 1.85, Mg34 1.88", "F125": "Mg20 1.86, Mg46 1.88", "Mg47": "F94 1.87, F131 1.89, F112 1.94, F97 2.03, F121 2.07", "Mg36": "F130 1.87, F131 1.88, F117 1.92, F119 2.04, F118 2.06", "Mg22": "F94 1.88, F127 1.89, F96 1.94, F126 1.98, F95 2.09", "Mg20": "F125 1.86, F133 1.90, F124 1.94, F126 1.99, F93 2.02"}, "gap_eV": {"r²SCAN+rVV10": 6.23, "HSE06-D3(BJ)": 7.53}, "dipole_e_Å": 0.28, "positions_Å": "Mg20 -0.02 1.34 13.72; Mg22 0.05 4.73 13.71; Mg36 6.48 4.38 13.76; Mg47 3.29 5.99 13.79; F94 1.91 4.73 13.98; F109 3.29 3.06 11.81; F116 4.62 1.34 13.96; F125 1.82 1.34 13.99"}, {"state": "MgF(NH₂)", "formula": "MgNH₂F", "bonded_neighbours_Å": {"Mg1": "F2 1.75, N3 1.88"}, "bader_charges_e": {"Mg1": 1.74, "F2": -0.9, "N3": -1.55}, "homo_lumo_gap_eV": {"r²SCAN+rVV10": 4.04, "HSE06-D3(BJ)": 4.6}, "positions_Å": "Mg1 8.91 8.41 8.07; F2 10.63 8.69 8.30; N3 7.08 8.10 7.83; H4 6.36 8.80 7.71; H5 6.61 7.20 7.81"}, {"state": "MgF₂", "formula": "MgF₂", "bonded_neighbours_Å": {"Mg1": "F3 1.74, F2 1.74"}, "bader_charges_e": {"Mg1": 1.78, "F3": -0.89}}, {"state": "the surface without its Mg atom and 2 F, with its other metal atoms free to change sites", "formula": "Mg₄₇F₉₄", "bonded_neighbours_Å": {"Mg22": "F95 1.91, F110 1.92, F120 1.97, F117 1.98, F127 1.99", "F110": "Mg22 1.92, Mg29 1.98, Mg31 1.99", "F117": "Mg46 1.95, Mg22 1.98, Mg34 2.05", "F95": "Mg22 1.91, Mg47 1.91", "F127": "Mg46 1.99, Mg22 1.99, Mg20 2.01", "F120": "Mg22 1.97, Mg47 1.97, Mg36 1.98", "Mg20": "F94 1.87, F133 1.90, F126 1.96, F93 2.01, F127 2.01", "Mg24": "F97 1.87, F128 1.90, F100 1.96, F99 2.01, F98 2.01"}, "gap_eV": {"r²SCAN+rVV10": 6.66, "HSE06-D3(BJ)": 7.96}, "dipole_e_Å": 0.46}]}, "run_times": ["r²SCAN+rVV10 relaxation in our DFT code, with the learned potential PET-MAD choosing the steps, 9 runs (141 to 146 atoms): 34 to 283 s each on 16 vCPUs (AMD EPYC, Intel Xeon).", "r²SCAN+rVV10 single point in our DFT code, with a search for lower electronic states, 9 runs (141 to 146 atoms): 56 to 201 s each on 16 vCPUs (AMD EPYC, AMD EPYC 9755, Intel Xeon 6975P-C).", "search for low forms with the learned potential PET-MAD and D3(BJ), 5 runs (141 to 146 atoms): 1,797 to 3,923 s each on 16 vCPUs (AMD EPYC, Intel Xeon).", "search for low forms with the learned potential PET-MAD and D3(BJ) (144 atoms): 3,133 s on 32 vCPUs (AMD EPYC).", "rev-vdW-DF2 single point in our DFT code, with a search for lower electronic states, 4 runs (141 to 146 atoms): 37 to 93 s each on 16 vCPUs (AMD EPYC, Intel Xeon 6975P-C).", "RPBE single point in our DFT code, with a search for lower electronic states, 4 runs (141 to 146 atoms): 31 to 63 s each on 16 vCPUs (AMD EPYC, Intel Xeon).", "HSE06-D3(BJ) single point in our DFT code, with a search for lower electronic states (144 atoms): 17 s on one H100.", "ωB97M-V single point in our DFT code, with a search for lower electronic states, 3 runs (141 to 144 atoms): 32 to 34 s each on one H200.", "HSE06-D3(BJ) single point in our DFT code, with a search for lower electronic states (146 atoms): 726 s on 16 vCPUs (Intel Xeon).", "ωB97M-V single point in our DFT code, with a search for lower electronic states (146 atoms): 1,418 s on 16 vCPUs (AMD EPYC).", "search for a molecule's low forms with the learned potential OrbMol-v2, 4 runs (2 to 5 atoms): 14 to 19 s each on 8 vCPUs (AMD EPYC, Intel Xeon).", "r²SCAN+rVV10 relaxation of a molecule in our DFT code, with the learned potential OrbMol-v2 choosing the steps, 4 runs (2 to 5 atoms): 12 to 25 s each on 16 vCPUs (AMD EPYC, Intel Xeon).", "r²SCAN+rVV10 single point of a molecule in our DFT code, with a search for lower electronic states, 4 runs (2 to 5 atoms): 31 to 81 s each on 8 vCPUs (AMD EPYC, Intel Xeon).", "rev-vdW-DF2 single point of a molecule in our DFT code, with a search for lower electronic states, 4 runs (2 to 5 atoms): 17 to 54 s each on 8 vCPUs (AMD EPYC, Intel Xeon).", "RPBE single point of a molecule in our DFT code, with a search for lower electronic states, 4 runs (2 to 5 atoms): 9 to 29 s each on 8 vCPUs (AMD EPYC, AMD EPYC 9755, Intel Xeon).", "HSE06-D3(BJ) single point of a molecule in our DFT code, with a search for lower electronic states, 4 runs (2 to 5 atoms): 19 to 54 s each on 8 vCPUs (AMD EPYC, AMD EPYC 9755, Intel Xeon).", "ωB97M-V single point of a molecule in our DFT code, with a search for lower electronic states, 3 runs (2 to 4 atoms): 62 to 191 s each on 8 vCPUs (AMD EPYC, Intel Xeon).", "HSE06-D3(BJ) single point in our DFT code, with a search for lower electronic states, 2 runs (141 atoms): 14 to 17 s each on one H200.", "a run of our DFT code that needed more memory (5 atoms): 78 s on 8 vCPUs (AMD EPYC 9755).", "ωB97M-V single point of a molecule in our DFT code, with a search for lower electronic states (5 atoms): 78 s on 16 vCPUs (AMD EPYC).", "r²SCAN+rVV10 single point of the bulk crystal in our DFT code, with a search for lower electronic states (6 atoms): 4 s on 16 vCPUs (AMD EPYC).", "rev-vdW-DF2 single point of the bulk crystal in our DFT code, with a search for lower electronic states (6 atoms): 4 s on 16 vCPUs (AMD EPYC).", "RPBE single point of the bulk crystal in our DFT code, with a search for lower electronic states (6 atoms): 3 s on 16 vCPUs (AMD EPYC).", "HSE06-D3(BJ) single point of the bulk crystal in our DFT code, with a search for lower electronic states (6 atoms): 53 s on 16 vCPUs (AMD EPYC).", "ωB97M-V single point of the bulk crystal in our DFT code, with a search for lower electronic states (6 atoms): 18 s on one H200."]}